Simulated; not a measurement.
{"formula": "PtSnO4", "space_group": "I4_1md", "property": "dielectric response", "method": {"name": "r²SCAN perturbation theory, at 0 K", "program": "dft", "known_error": "In our tests against measurements, in r²SCAN, electronic permittivities over 5, in transition metals' compounds, were typically 16% too high (12 crystals), and static ones under 20 in those compounds were 13% off (10, mostly measured at room temperature)."}, "notes": ["In our tests on crystals that have gaps under 1.5 eV and no Pb or Bi, the electronic permittivity was up to 40% off.", "The indices and the reflectance, at normal incidence, hold well below the gap and above the vibrations, and the polarisability is by Clausius and Mossotti's relation. A single permittivity is a mean over directions, and the single index and the reflectance follow from the mean electronic permittivity. The principal indices are listed lowest first, and the birefringence is their spread.", "Tensors have x along a and y in the plane of a and b, and a Born tensor is that of the atom at its site's listed position, with a row for each direction of the field. An element's sites are numbered in the structure's order.", "The listed frequencies are harmonic, at Γ and transverse, with each degenerate set given once. Stability away from Γ wasn't calculated.", "The static permittivity is for a cell that keeps its shape, so it leaves out any part from a piezoelectric strain.", "The values leave out spin–orbit coupling.", "The remaining notes are on the crystal's structure and ground state.", "In our tests on compounds of Rh, Ir, Pd, Pt or Au with oxygen or a halogen, the gap in r²SCAN was typically 30 to 50% narrower than HSE06's, which may itself be too wide."], "caution": "Some of these results are doubtful; see the notes after them.", "values": {"static_permittivity": 11.8, "electronic_permittivity": 6.49, "ionic_permittivity": 5.34, "refractive_index": 2.55, "principal_refractive_indices": [2.506, 2.506, 2.627], "birefringence": 0.121, "reflectance_below_the_gap": 0.19, "electronic_polarisability_Å3_per_formula_unit": 10.6, "static_permittivity_tensor": [[12.5, 0, 0], [0, 12.5, 0], [0, 0, 10.4]], "electronic_permittivity_tensor": [[6.28, 0, 0], [0, 6.28, 0], [0, 0, 6.9]], "born_charges_e": [{"site": "Pt", "mean": 2.73, "tensor": [[2.06, 0, 0], [0, 3.68, 0], [0, 0, 2.47]]}, {"site": "Sn", "mean": 4.62, "tensor": [[3.37, 0, 0], [0, 5.28, 0], [0, 0, 5.21]]}, {"site": "O1", "mean": -1.77, "tensor": [[-0.81, 0, 0], [0, -2.94, -0.27], [0, -0.3, -1.56]]}, {"site": "O2", "mean": -1.91, "tensor": [[-0.94, 0, 0], [0, -2.51, 0.7], [0, 0.61, -2.28]]}], "infrared_active_frequencies_cm-1": [118, 187, 236, 256, 279, 284, 550, 568, 576, 605, 615, 688, 703, 751], "permittivity_that_each_adds": [1.49, 0.47, 0.07, 0.01, 0.92, 0.37, 0.02, 0.4, 0.55, 0.24, 0.21, 0.59, 0.01, 0.0], "other_optical_frequencies_cm-1": [49, 165, 214, 220, 284, 312, 598, 614, 741, 787], "highest_polar_longitudinal_frequency_cm-1": 752}, "structure": {"cell": {"a": 6.564, "c": 6.4}, "sites": [["Pt", "4a", 0, 0, 0], ["Sn", "4a", 0, 0, 0.4945], ["O", "8b", 0, 0.3073, 0.0001], ["O", "8b", 0, 0.309, 0.4929]], "relaxed_in": "r²SCAN", "starting_structure": "a calculated one, made by putting other elements into a structure from the Materials Project or the Crystallography Open Database and relaxing it with the learned potential PET-OMat"}, "ground_state": {"method": "r²SCAN", "program": "dft", "energy_above_hull_meV_per_atom": 18, "magnetic_order": "none"}, "notes_on_the_results": {"notes": ["The k-mesh may be coarse for the vibrations. It wasn't refined further, since a small error in their forces would change the static permittivity by under 4%.", "The least direct gap is only 1.29 eV in r²SCAN, whose gaps are usually too narrow, so the electronic permittivity and the figures that grow with it may be too large. In our tests r²SCAN's ε∞ was 7% above measurement in GaAs, but 29% in Cu₂O, whose band edge has d states.", "Of the 5.34 that the ions add to the mean permittivity, 1.49 comes from the vibration at 118 cm⁻¹ (kinetic energy 47% Sn, 30% Pt and 24% O), 0.92 from that at 279 cm⁻¹ (45% O, 28% Sn and 27% Pt) and 0.59 from that at 688 cm⁻¹ (93% O). The polar vibrations' mean frequency, weighted by what each adds and taken over inverse squares, is 193 cm⁻¹.", "The lowest optical vibration's kinetic energy is 100% O, and the highest one's 99% O."]}, "run_times": {"this_property": ["r²SCAN DFPT Γ-point phonons, permittivity and Born charges with their ground state (12 atoms, 192 k-points, further k-points of its own for the field's response): 52 s on 16 vCPUs (AMD EPYC)."]}}